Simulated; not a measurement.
{"formula": "HfMnRh4Zn2", "space_group": "P4/mmm", "property": "magnetic moments under pressure", "method": {"name": "r²SCAN, from cells of slightly less and more volume with the shape and atoms relaxed, at 0 K", "program": "dft", "known_error": "In our tests of r²SCAN on three strongly magnetic metals, the net moment's fall with pressure was within 12% of the measured one in two of them, but three times too small in YFe₂, and in 29 crystals whose d ln m/d ln V was 1 or more, another meta-GGA found no magnetic order in half, and typically differed by a factor of two in the rest."}, "notes": ["The values leave out spin–orbit coupling.", "The remaining notes are on the crystal's structure and ground state.", "r²SCAN can give a metal moments that are too large, or that the real one lacks, and can choose the wrong order."], "values": {"log_moment_slope_with_log_volume": 0.53, "hydrostatic_bulk_modulus_GPa": 192}, "structure": {"cell": {"a": 4.327, "c": 6.121}, "sites": [["Hf", "1a", 0, 0, 0], ["Mn", "1d", 0.5, 0.5, 0.5], ["Rh", "4i", 0, 0.5, 0.2585], ["Zn", "1b", 0, 0, 0.5], ["Zn", "1c", 0.5, 0.5, 0]], "relaxed_in": "r²SCAN", "starting_structure": "a calculated one from the Open Quantum Materials Database"}, "ground_state": {"method": "r²SCAN", "program": "dft", "energy_above_hull_meV_per_atom": 0, "magnetic_order": "antiferromagnetic"}, "notes_on_the_results": {"notes": ["With 2% less and more volume (steps of 0.02 in ln V), and the shape and atoms relaxed, in the same magnetic order, the pressure changes by +4.02 and −3.64 GPa, which is a bulk modulus of 192 GPa. Each 1% of volume changes a by 0.34% and c by 0.32%.", "The integral of the spin density's size, which is 0.58 μB per atom, changes by −1.07% when squeezed and by +1.04% when stretched, so d ln m/d ln V is 0.53."]}, "run_times": {"this_property": ["r²SCAN relaxation in a fixed cell, 8 runs (16 atoms, 384 k-points, spin-polarised): from 28 s (1 step) to 59 s (3 steps) on 16 vCPUs (AMD EPYC), summing to 5.7 min."]}}